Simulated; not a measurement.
{"formula": "BiTaO4", "space_group": "P-1", "property": "dielectric response", "method": {"name": "r²SCAN perturbation theory, at 0 K", "program": "dft", "known_error": "In our tests of r²SCAN on salts of Pb or Bi, without spin–orbit coupling, the static permittivity was typically 17% from the measured one and up to 68% (12 crystals), and no electronic permittivity under 10 was compared with a measurement."}, "notes": ["The indices and the reflectance, at normal incidence, hold well below the gap and above the vibrations, and the polarisability is by Clausius and Mossotti's relation. A single permittivity is a mean over directions, and the single index and the reflectance follow from the mean electronic permittivity. The principal indices are listed lowest first, and the birefringence is their spread.", "Tensors have x along a and y in the plane of a and b, and a Born tensor is that of the atom at its site's listed position, with a row for each direction of the field. An element's sites are numbered in the structure's order.", "The listed frequencies are harmonic, at Γ and transverse, with each degenerate set given once. Stability away from Γ wasn't calculated.", "The remaining notes are on the crystal's structure and ground state.", "A real form can lie above another if it is made at high pressure or temperature. DFT can also misrank two forms, as r²SCAN puts rutile above anatase, and hcp Co above bcc.", "With spin–orbit coupling a gap in r²SCAN is usually too narrow, so it needn't be nearer the real one than the gap without."], "caution": "The crystal's structure or ground state is in some doubt; see the notes after the results.", "values": {"static_permittivity": 52.5, "electronic_permittivity": 5.57, "ionic_permittivity": 46.9, "refractive_index": 2.36, "principal_refractive_indices": [2.303, 2.365, 2.411], "birefringence": 0.108, "reflectance_below_the_gap": 0.164, "electronic_polarisability_Å3_per_formula_unit": 11.8, "static_permittivity_tensor": [[74.3, 4.4, 13.1], [4.4, 37.5, -5.4], [13.1, -5.4, 45.8]], "electronic_permittivity_tensor": [[5.78, 0.1, 0.07], [0.1, 5.36, -0.08], [0.07, -0.08, 5.57]], "born_charges_e": [{"site": "Bi1", "mean": 4.63, "tensor": [[5.05, 0.24, 0.41], [0.31, 3.93, -0.17], [0.08, -0.15, 4.91]]}, {"site": "Bi2", "mean": 4.69, "tensor": [[5.31, 0.39, 0], [0.46, 4.28, -0.7], [0.2, -0.22, 4.49]]}, {"site": "Ta1", "mean": 7.81, "tensor": [[7.79, -0.22, -0.12], [0.14, 8.02, 0.28], [-0.61, -0.3, 7.63]]}, {"site": "Ta2", "mean": 7.23, "tensor": [[6.97, 0.27, 0.27], [-0.52, 7.0, 0.26], [0.79, 0.04, 7.71]]}, {"site": "O1", "mean": -3.04, "tensor": [[-3.51, 0.41, -0.17], [0.73, -3.14, -0.15], [-0.03, -0.17, -2.47]]}, {"site": "O2", "mean": -2.95, "tensor": [[-2.97, 0.42, -0.56], [0.55, -3.95, -0.22], [-0.34, -0.01, -1.93]]}, {"site": "O3", "mean": -3.12, "tensor": [[-3.9, -2.13, -0.95], [-2.15, -3.86, -0.67], [-0.73, -0.59, -1.59]]}, {"site": "O4", "mean": -3.11, "tensor": [[-2.09, 0.23, 0.48], [0.33, -1.67, 0.85], [0.31, 1.01, -5.58]]}, {"site": "O5", "mean": -3.2, "tensor": [[-2.05, -0.39, -0.52], [-0.52, -1.66, 0.68], [-0.41, 0.57, -5.9]]}, {"site": "O6", "mean": -3.15, "tensor": [[-3.8, 1.74, 0.96], [1.75, -4.02, -0.49], [0.8, -0.41, -1.63]]}, {"site": "O7", "mean": -2.99, "tensor": [[-3.59, -1.13, -0.72], [-1.24, -2.23, 0.45], [-0.48, 0.44, -3.15]]}, {"site": "O8", "mean": -2.81, "tensor": [[-3.21, 0.17, 0.93], [0.16, -2.71, -0.12], [0.42, -0.21, -2.5]]}], "infrared_active_frequencies_cm-1": [71, 79, 83, 100, 116, 135, 148, 166, 184, 195, 217, 227, 235, 244, 257, 268, 277, 285, 309, 326, 351, 368, 407, 426, 469, 480, 504, 573, 585, 614, 647, 858, 872], "permittivity_that_each_adds": [7.6, 2.96, 4.74, 3.12, 1.9, 0.86, 0.71, 6.3, 1.46, 3.22, 0.65, 2.41, 1.01, 1.9, 2.69, 1.0, 0.17, 0.21, 0.42, 0.76, 0.14, 0.11, 0.39, 0.03, 0.11, 0.76, 0.15, 0.34, 0.45, 0.09, 0.22, 0.08, 0.0], "other_optical_frequencies_cm-1": [47, 52, 63, 72, 80, 95, 105, 107, 135, 138, 148, 162, 187, 203, 237, 261, 271, 289, 307, 313, 323, 329, 363, 392, 397, 415, 436, 452, 503, 535, 560, 577, 631, 660, 678, 913], "highest_polar_longitudinal_frequency_cm-1": 896}, "measured": ["Measured on BiTaO4 (phase not stated): static permittivity 43.5 (ceramic, at microwave frequency).", "Measured on BiTaO4 (phase not stated): static permittivity 43.5 (ceramic, microwave frequency)."], "structure": {"cell": {"a": 5.59, "b": 7.693, "c": 7.806, "alpha": 102.67, "beta": 90.16, "gamma": 93.49}, "sites": [["Bi", "2i", 0.2138, 0.1666, 0.384], ["Bi", "2i", 0.2675, 0.1188, 0.8786], ["Ta", "2i", 0.2584, 0.6749, 0.3097], ["Ta", "2i", 0.2753, 0.6569, 0.8084], ["O", "2i", 0.0448, 0.8478, 0.8551], ["O", "2i", 0.063, 0.8929, 0.327], ["O", "2i", 0.0576, 0.4556, 0.781], ["O", "2i", 0.2073, 0.6704, 0.5493], ["O", "2i", 0.3408, 0.6837, 0.0531], ["O", "2i", 0.4253, 0.4521, 0.2705], ["O", "2i", 0.4559, 0.1663, 0.6359], ["O", "2i", 0.4896, 0.1059, 0.1785]], "relaxed_in": "r²SCAN", "starting_structure": "a calculated one from the Materials Project"}, "ground_state": {"method": "r²SCAN", "program": "dft", "energy_above_hull_meV_per_atom": 9, "magnetic_order": "none"}, "notes_on_the_results": {"notes": ["Of the 46.9 that the ions add to the mean permittivity, 7.60 comes from the vibration at 71 cm⁻¹ (kinetic energy 63% Bi, 23% Ta and 14% O), 6.30 from that at 166 cm⁻¹ (47% Ta, 37% O and 16% Bi) and 4.74 from that at 83 cm⁻¹ (86% Bi). The polar vibrations' mean frequency, weighted by what each adds and taken over inverse squares, is 112 cm⁻¹.", "The lowest optical vibration's kinetic energy is 81% Bi and 14% Ta, and the highest one's 99% O.", "The structure's symmetry forbids piezoelectricity.", "The remaining notes are on the crystal's structure and ground state.", "The crystal lies 9 meV per atom above another structure of this formula, a measured one (COD 1532721) in space group Pnna.", "Without spin–orbit coupling, a wide gap in r²SCAN of an oxide of Bi is typically within about 10% of the measured edge of absorption."]}, "run_times": {"this_property": ["r²SCAN DFPT Γ-point phonons, permittivity and Born charges with their ground state (24 atoms, 36 k-points, 288-point k-mesh for the field's response in a reduced basis): 15 min on 16 vCPUs (AMD EPYC)."]}}